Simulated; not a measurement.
{"formula": "Y2AuAl6Si4", "space_group": "R-3m", "property": "Mössbauer parameters", "of": {"nucleus": "197Au"}, "method": {"name": "r²SCAN", "program": "dft", "known_error": "Those of linear gold(I) were 11 to 38% too small, and those of square-planar gold(III) up to 1.9 mm/s off, most of all where the measured one is near zero."}, "notes": ["Spin–orbit coupling is left out, which can move the gradients at and beside Au. In our tests it moved some heavy elements' by next to nothing, and Bi's in Bi₂Se₃ by over half.", "The line was fitted to shifts from −1.47 to +2.45 mm/s, so one outside that range may be further off."], "structure": {"cell": {"a": 4.182, "c": 50.526}, "sites": [["Y", "6c", 0, 0, 0.4343], ["Au", "3a", 0, 0, 0], ["Al", "6c", 0, 0, 0.0514], ["Al", "6c", 0, 0, 0.1852], ["Al", "6c", 0, 0, 0.3171], ["Si", "6c", 0, 0, 0.1354], ["Si", "6c", 0, 0, 0.2664]], "relaxed_in": "r²SCAN", "starting_structure": "a calculated one, made by putting other elements into a structure from the Materials Project or the Crystallography Open Database and relaxing it with the learned potential PET-OMat"}, "values": {"sites": {"Au": {"isomer_shift_mm_per_s": null, "quadrupole_splitting_mm_per_s": 0.83, "Vzz_1e21_V_per_m2": 7.85, "asymmetry": 0, "Vzz_axis": "along c (towards a neighbouring Al)"}}}, "ground_state": {"method": "r²SCAN", "program": "dft", "energy_above_hull_meV_per_atom": 0, "magnetic_order": "none"}, "notes_on_the_results": {"notes": ["The parameters are for atoms at rest. Velocities are for the γ ray of 77.3 keV. The splitting has the sign of eQVzz, for the ground level's tabulated quadrupole moment Q of +547 mb (Stone, IAEA, INDC(NDS)-0833, 2021).", "At Au the isomer shift comes out as +5.79 mm/s.", "By Löwdin's projections in the DFT code, Au's d orbitals hold 9.47 electrons, and dxy + dx²−y² − (dxz + dyz)/2 − dz² is +0.01, with z along the axis of Vzz. These counts move charge from anions to cations, so they compare only between sites with like neighbours, and to about 0.03 electron. A positive imbalance makes Vzz more positive, but uneven p orbitals, which aren't counted, often outweigh it.", "The isomer shift is against a source in Pt, from the density at the nucleus by a straight line that is fitted to the measured shifts of 12 sites. It misses those by nearly a fifth of their range, so the shift isn't given as a value."]}, "run_times": {"this_property": ["r²SCAN single point with electric field gradients (13 atoms, 675 k-points): 62 s on 4 vCPUs (Intel Xeon).", "r²SCAN single point with electric field gradients on a coarser k-mesh as a check (13 atoms, 361 k-points): 39 s on 4 vCPUs (Intel Xeon).", "r²SCAN single point (13 atoms, 361 k-points): 19 s on 4 vCPUs (AMD EPYC).", "Together these used 8.0 vCPU-minutes."]}}